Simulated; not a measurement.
{"formula": "LaMg3Ag", "space_group": "Pnma", "property": "plasma frequency and Fermi velocity", "method": {"name": "r²SCAN", "program": "The DFT code and BoltzTraP2 26.3.1", "known_error": "In our tests on 28 metals, its plasma frequencies missed the measured ones by 13% in the median and were mostly too high, most of all in the magnets Fe and FeSn, at 1.7 and 2.6 times the measured."}, "notes": ["BoltzTraP2 interpolated the bands from 2272 irreducible k-points. The sums over the Fermi surface are at 300 K, without spin–orbit coupling. The plasma frequency is Drude's, unscreened. All electrons are taken to have one mean free path λ, which isn't calculated. Correlations that make electrons heavier are left out.", "These are the figures of the magnetic order that is given, and can change much with that order."], "caution": "The crystal's structure or ground state is in some doubt; see the notes after the results.", "structure": {"cell": {"a": 9.394, "b": 4.374, "c": 12.314}, "sites": [["La", "4c", 0.1692, 0.25, 0.0047], ["Mg", "4c", 0.055, 0.25, 0.4158], ["Mg", "4c", 0.3529, 0.25, 0.2838], ["Mg", "4c", 0.3957, 0.25, 0.7309], ["Ag", "4c", 0.1301, 0.25, 0.6343]], "relaxed_in": "r²SCAN", "starting_structure": "a calculated one from the Alexandria database"}, "values": {"plasma_frequency_eV": 3.16, "rms_fermi_velocity_1e5_m_per_s": 3.73, "resistivity_times_mean_free_path_1e-16_ohm_m2": 20.8, "lowest_plasma_frequency_eV": 2.11, "highest_plasma_frequency_eV": 4.55, "resistivity_times_mean_free_path_along_best_axis_1e-16_ohm_m2": 11.0, "resistivity_times_mean_free_path_along_worst_axis_1e-16_ohm_m2": 38.6}, "ground_state": {"method": "r²SCAN", "program": "dft", "energy_above_hull_meV_per_atom": 47, "magnetic_order": "antiferromagnetic"}, "notes_on_the_results": {"notes": ["The plasma frequency is 4.55 eV along b, 2.17 along c and 2.11 along a, with a root mean square of 3.16. On their own k-mesh, these sums have 0.69 states per eV and atom at the Fermi level.", "The resistivity times λ is 11.0 × 10⁻¹⁶ Ω m² along b, 37.3 along c and 38.6 along a, with a harmonic mean of 20.8.", "The remaining notes are on the crystal's structure and ground state.", "DFT often gives a metal weak moments that the real one lacks, so this one's may not be real."]}, "run_times": {"this_property": ["r²SCAN single point with band energies, 15 runs (20 atoms, 192 k-points, spin-polarised): from 93 s (bands at 46 k-points) to 4.8 min (bands at 420 k-points) on 16 vCPUs (Intel Xeon), summing to 47 min.", "BoltzTraP2, band interpolation and Boltzmann transport, 5 runs (20 atoms): from 3 s (30 bands, 46 irreducible k-points) to 35 s (32 bands, 2,272 irreducible k-points) on 4 vCPUs (AMD EPYC), summing to 54 s.", "Together these used 12 vCPU-hours."]}}